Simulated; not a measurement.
{"formula": "Rb2SrCdBi2", "space_group": "Pmc2_1", "property": "orbital make-up of the electronic states", "method": {"name": "r²SCAN+rVV10, with Löwdin's projections of the states", "program": "our DFT code", "known_error": "In our tests on 61 crystals, our DFT code and VASP agreed within 0.05 eV on a centre and 1 point on a share nine times in ten, but another choice of orbitals often changes a share by 10 to 60% of itself, and typically moves a centre by 0.1 eV, or by 0.3 for an early metal's d and 0.7 for a metal's p."}, "notes": ["Our DFT code projects the states on free atoms' orbitals, made orthogonal by Löwdin's method, and our own script averages over energy, so counts and shares are approximate.", "A shell's centre is the mean energy of the middle 80% of its filled states, over all its element's atoms, and its marks are the means around their 10% and 90% points. Its count includes its share of the bonds, so a formally empty shell has one too.", "In our tests against measurement (in arXiv:1505.05245 and arXiv:2007.11150), r²SCAN put the d states of Zn and Cd 1.6 to 3.2 eV too high.", "Energies are from the valence-band top, and states are counted down to −17 eV. A shell may have gaps between its marks, so its centre is a mean and needn't be a level. Weight in a distant band can pull a mark far out, and the centre too.", "The shares of the highest filled and the lowest empty state are means over any states that are degenerate with them. Those within 0.3 eV can differ, since a flatter band nearby can outweigh that state.", "The empty d shell of Sr is projected on for the shares, and not for the counts.", "The d shell of Sr is wide enough to take in part of the neighbours' states, so its weight in the filled states can be too high.", "These states are calculated without spin–orbit coupling, which would split Bi 6p and Rb 4p, and could mix or swap the make-up of the band edges.", "The remaining notes are on the crystal's structure and ground state.", "Without spin–orbit coupling, the gap in r²SCAN+rVV10 of a compound of Pb, Bi or Po can be far wider than the real one, as it is in PbTe and Bi₂Te₃.", "With spin–orbit coupling a gap in r²SCAN+rVV10 is usually too narrow, so it needn't be nearer the real one than the gap without."], "caution": "Some of these results are doubtful; see the notes after them.", "structure": {"cell": {"a": 5.108, "b": 10.323, "c": 8.351}, "sites": [["Rb", "2a", 0, 0.1609, 0], ["Rb", "2b", 0.5, 0.0746, 0.3082], ["Sr", "2a", 0, 0.4609, 0.3355], ["Cd", "2b", 0.5, 0.3288, 0.6822], ["Bi", "2a", 0, 0.1947, 0.5795], ["Bi", "2b", 0.5, 0.3934, 0.0521]], "relaxed_in": "r²SCAN+rVV10", "starting_structure": "a calculated one, made by putting other elements into a structure from the Materials Project or the Crystallography Open Database and relaxing it with the learned potential PET-OMat"}, "values": {"filled_shells": {"Rb 4p": {"electrons_per_atom": 6.0, "centre_eV": -12.62, "lower_mark_eV": -13.0, "upper_mark_eV": -12.3}, "Cd 4d": {"electrons_per_atom": 10.0, "centre_eV": -8.72, "lower_mark_eV": -9.0, "upper_mark_eV": -8.5}, "Bi 6s": {"electrons_per_atom": 1.8, "centre_eV": -10.12, "lower_mark_eV": -10.5, "upper_mark_eV": -8.3}, "Bi 6p": {"electrons_per_atom": 4.7, "centre_eV": -1.35, "lower_mark_eV": -3.2, "upper_mark_eV": -0.6}}, "shares_within_0.3_eV_of_the_valence_band_top_percent": {"Bi 6p": 87, "Sr 4d": 6, "Cd 4d": 1, "the rest": 6}, "shares_within_0.3_eV_of_the_conduction_band_bottom_percent": {"Bi 6p": 28, "Bi 6s": 15, "Sr 4d": 5, "the rest": 52}, "shares_of_the_highest_filled_state_percent": {"Bi 6p": 87, "Sr 4d": 5, "Bi 6s": 1, "Cd 4d": 1, "the rest": 6}, "shares_of_the_lowest_empty_state_percent": {"Bi 6p": 20, "Bi 6s": 18, "Sr 4d": 2, "the rest": 59}}, "ground_state": {"method": "r²SCAN+rVV10", "program": "our DFT code", "energy_above_hull_meV_per_atom": 0, "magnetic_order": "none"}, "notes_on_the_results": {"notes": ["The highest energy at which Rb 4p holds most of the states is −12.26 eV, and the next band begins 1.70 eV above that.", "At the conduction-band bottom the band is so light that few k-points lie near it, so the shares within 0.3 eV of it may be off by 10 points.", "The rest of the states lies in shells that aren't named, such as most elements' outer s, or in no orbital, as between the atoms. At the conduction-band bottom it is so large that the named shells are a poor description. Most metals' empty p shells aren't projected on, so their neighbours' counts and shares take in part of that weight."]}, "run_times": {"this_property": ["Our DFT code, r²SCAN+rVV10 single point with density of states, 2 runs (12 atoms, 72 k-points, 462-point k-mesh for the density of states): 37 to 80 s each on 16 vCPUs.", "Of these, the runs added for the analysis of the shells (methods run: r²SCAN+rVV10) used 21 vCPU-minutes.", "Of these, the runs added for the analysis of the band edges (methods run: r²SCAN+rVV10) used 9.9 vCPU-minutes.", "A calculation may also rest on runs that weren't added for it."]}}